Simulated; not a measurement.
{"formula": "La3Ir2Pd2Sn4", "space_group": "Immm", "property": "relaxed structure and formation energy", "method": {"name": "r²SCAN", "program": "dft", "known_error": "On alloys and other crystals with few anions or none in our tests, it missed measured formation enthalpies by 0.05 eV per atom and volumes by 1.5% on average. Its competing phases and elements may have used any of our builds. Put on one zero, their energies agreed within 0.13 meV per atom in nine of ten, but about one magnetic run in fifty ended in another state."}, "notes": ["A learned potential took the relaxation's first steps, and DFT finished it. No distortion of lower symmetry was looked for, except any that an order of spins or orbitals brings, so the crystal may be unstable against one.", "The values with spin–orbit coupling rest on a further run, with no atom moved. All the others leave it out.", "The hull is built from a list of measured and predicted phases of these elements, in the same method. Most of those were relaxed by a learned potential and then loosely by DFT, which in a few left the potential's cell as it was.", "In our tests the cohesive energies of 22 transition metals missed by 0.4 eV per atom on average, and a compound carries its elements' errors in proportion.", "The states at the Fermi level are averaged over about 0.1 eV.", "A label such as La1 counts that element's sites, in the structure's order.", "The formation energy is relative to double hcp La, fcc Ir, fcc Pd (ferromagnetic in r²SCAN, unlike the real metal; the moments lower that metal by about 10 meV per Pd atom) and grey Sn.", "Our list of phases has no other structure of this formula, so none was compared.", "r²SCAN puts grey tin, the reference for Sn, about 0.1 eV per atom too far below white tin, the metal (against the real difference in Mehl et al., arXiv:2010.07168). So a metal's formation energy can be about 0.1 eV too high for each Sn atom, as our fit to measured intermetallics also finds, with a wide scatter. That changes its energy above the hull only where elemental Sn is a competing phase."], "structure": {"cell": {"a": 4.3, "b": 4.61, "c": 26.842}, "sites": [["La", "2a", 0, 0, 0], ["La", "4j", 0.5, 0, 0.3472], ["Ir", "4i", 0, 0, 0.2521], ["Pd", "4j", 0.5, 0, 0.0989], ["Sn", "4i", 0, 0, 0.4472], ["Sn", "4j", 0.5, 0, 0.1964]], "relaxed_in": "r²SCAN", "before_relaxation": {"source": "a calculated one from the Open Quantum Materials Database", "space_group": "Immm", "cell": {"a": 4.26, "b": 4.643, "c": 27.088}, "sites": [["La", "2a", 0, 0, 0], ["La", "4j", 0.5, 0, 0.3474], ["Ir", "4i", 0, 0, 0.2532], ["Pd", "4j", 0.5, 0, 0.0986], ["Sn", "4i", 0, 0, 0.4474], ["Sn", "4j", 0.5, 0, 0.1958]]}}, "values": {"formation_energy_eV_per_atom": -0.815, "energy_above_hull_meV_per_atom": 63, "cohesive_energy_eV_per_atom": 5.11, "band_gap_eV": 0.0, "states_at_fermi_level_per_eV_per_atom": 0.54, "unenhanced_sommerfeld_coefficient_mJ_per_K2_per_mol_of_atoms": 1.28, "density_g_per_cm3": 9.29, "volume_Å3_per_atom": 24.19, "magnetic_order": "none", "formation_energy_with_spin_orbit_eV_per_atom": -0.807, "band_gap_with_spin_orbit_eV": 0.0, "states_at_fermi_level_with_spin_orbit_per_eV_per_atom": 0.54, "dimensions_of_bonding": 3, "is_polar": false, "nearest_neighbours_Å": {"Ir–Sn": 2.62, "Pd–Sn": 2.62, "La–Ir": 3.34, "La–Pd": 3.42}, "neighbours": {"La1": "4 Pd at 3.42 Å and 8 Sn at 3.46 Å", "La2": "4 Ir (2 at 3.34 and 2 at 3.52 Å), 6 Sn (4 at 3.36 and 2 at 3.44 Å) and 4 Pd at 3.47 Å [1 more Sn at 4.05 Å]", "Ir": "4 Sn (2 at 2.62 and 2 at 2.69 Å), 4 Ir at 3.15 Å and 4 La (2 at 3.34 and 2 at 3.52 Å)", "Pd": "3 Sn at 2.62 Å and 6 La (2 at 3.42 and 4 at 3.47 Å)", "Sn1": "2 Pd at 2.62 Å, 1 Sn at 2.83 Å and 6 La (2 at 3.44 and 4 at 3.46 Å)", "Sn2": "1 Pd at 2.62 Å, 4 Ir (2 at 2.62 and 2 at 2.69 Å) and 4 La at 3.36 Å"}, "lowest_mixture_of_other_formulas": [{"formula": "LaIrPdSn2", "space_group": "P2_1/m", "share_of_atoms": 0.455, "formation_energy_eV_per_atom": -0.792, "structure_is_from": "OQMD"}, {"formula": "La3IrPd2Sn3", "space_group": "P-62m", "share_of_atoms": 0.409, "formation_energy_eV_per_atom": -0.972, "structure_is_from": "OQMD"}, {"formula": "LaIrSn", "space_group": "P-62m", "share_of_atoms": 0.136, "formation_energy_eV_per_atom": -0.883, "structure_is_from": "the Materials Project"}], "energy_above_that_mixture_meV_per_atom": 63}, "notes_on_the_results": {"notes": ["No lower state came from starting with parallel or opposed spins."]}, "run_times": {"relaxation_and_ground_state": ["The learned potential PET-MAD, first guess at the structure, which DFT may not use (11 atoms): 10 s on 4 vCPUs (AMD EPYC).", "r²SCAN single point, 8 runs (11 atoms): from 16 s (120 k-points, light settings) to 39 s (48 k-points, spin-polarised) on 4 vCPUs (Intel Xeon), summing to 3.9 min.", "r²SCAN single point, 5 runs: from 8 s (11 atoms, 432 k-points) to 51 s (22 atoms, 120 k-points, spin-polarised, light settings) on 16 vCPUs, summing to 2.2 min.", "r²SCAN relaxation (11 atoms, 144 k-points, 7 steps): 16 s on 16 vCPUs (AMD EPYC).", "r²SCAN single point with band energies (11 atoms, 200 k-points, bands at 171 k-points): 14 s on 16 vCPUs (AMD EPYC).", "r²SCAN single point with density of states (11 atoms, 147 k-points, 1,176-point k-mesh for the density of states): 23 s on 16 vCPUs (Intel Xeon).", "r²SCAN+SOC single point with density of states (11 atoms, 147 k-points, 1,176-point k-mesh for the density of states): 38 s on 16 vCPUs (AMD EPYC).", "Together these used 76 vCPU-minutes."]}}